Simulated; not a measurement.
{"formula": "ScInO3", "space_group": "R-3", "property": "surface energy and band edges", "of": {"face": "(1 0 -1 4)", "termination": "O, with 2 O at 0.81 Å beneath it as cut"}, "method": {"name": "r²SCAN on a slab, with HSE06 for the band edges that are marked so", "program": "dft", "known_error": "In our tests on ten faces, ionisation energies were on average 0.4 eV off in HSE06 and 0.8 in r²SCAN, and up to 1.1 and 1.7 too low (MgO), and seven faces' affinities 0.3 and 0.4 eV off on average, and up to 0.9 and 1.2; the surface energy is untested."}, "notes": ["The band edges are the crystal's own, and leave out the face's states in the gap.", "The cut parts a slightly buckled plane of atoms, and a face that ends in the whole plane can have very different values.", "The cut breaks 14.0 In–O (2.13 to 2.26 Å) and 4.7 Sc–O (2.19 Å) bonds per nm², for the two new faces together.", "The slab is bare and stoichiometric. A learned potential (PET-OMat) chose its cut and starting positions, from which r²SCAN relaxed it, with its middle held. A reconstruction may have been missed.", "The remaining notes are on the crystal's structure and ground state.", "The gap in r²SCAN is typically 20 to 30% too narrow, by our tests."], "structure": {"cell": {"a": 5.418, "c": 14.408}, "sites": [["Sc", "6c", 0, 0, 0.1455], ["In", "6c", 0, 0, 0.3579], ["O", "18f", 0.0082, 0.3029, 0.7519]], "relaxed_in": "r²SCAN", "starting_structure": "a calculated one from the Open Quantum Materials Database", "slab": {"atoms": 60, "thickness_A": 17.1, "surface_cell": {"a": 5.42, "b": 7.89, "gamma": 90.0}}}, "values": {"surface_energy_J_per_m2": 1.48, "ionisation_energy_eV": 7.48, "electron_affinity_eV": 3.58, "ionisation_energy_hse06_eV": 8.19, "electron_affinity_hse06_eV": 3.31, "gap_at_face_eV": 2.35, "filled_surface_states_above_valence_top_eV": 0.75, "empty_surface_states_below_conduction_bottom_eV": 0.8, "tensile_surface_stress_averaged_over_directions_N_per_m": 1.2, "outer_atoms_move_out_from_slab_middle_A": {"O": -0.13}}, "ground_state": {"method": "r²SCAN", "program": "dft", "energy_above_hull_meV_per_atom": 37, "magnetic_order": "none"}, "run_times": {"this_property": ["The learned potential PET-OMat, first guess at the structure, which DFT may not use (10 atoms): 9 s on 4 vCPUs (AMD EPYC).", "The learned potential PET-OMat, screening and relaxations of candidate slabs, 3 runs (at most 128 atoms): from 60 s (1 face) to 3.2 min (14 faces) on 16 vCPUs, summing to 5.8 min.", "r²SCAN relaxation in a fixed cell, 5 runs (9 k-points, cell with vacuum): from 6 s (30 atoms, 5 steps) to 35 s (60 atoms, 7 steps) on 16 vCPUs, summing to 95 s.", "r²SCAN single point, 3 runs (30 atoms, cell with vacuum): from 12 s to 17 s (both of those: 9 k-points) on 4 vCPUs (AMD EPYC), summing to 46 s.", "r²SCAN single point, 5 runs (cell with vacuum): from 8 s (40 atoms, 6 k-points) to 22 s (50 atoms, 16 k-points) on 16 vCPUs (AMD EPYC), summing to 71 s.", "r²SCAN single point, 4 runs: from 6 s (10 atoms, 80 k-points) to 28 s (30 atoms, 16 k-points, cell with vacuum) on 4 vCPUs, summing to 54 s.", "r²SCAN single point with band energies, 3 runs (cell with vacuum): from 15 s (50 atoms, 16 k-points, bands at 14 k-points) to 52 s (60 atoms, 12 k-points, bands at 29 k-points) on 16 vCPUs (AMD EPYC), summing to 1.9 min.", "r²SCAN single point with band energies, 2 runs (10 atoms, bands at 1 k-point): 5 s (50 k-points) and 6 s (4×4×4 k-mesh) on 4 vCPUs (AMD EPYC).", "HSE06 single point with band energies (10 atoms, 50 k-points, bands at 2 k-points): 13 s on 16 vCPUs (AMD EPYC).", "HSE06 single point, 3 runs (cell with vacuum): from 29 s (30 atoms, 9 k-points) to 37 s (40 atoms, 6 k-points) on 16 vCPUs (AMD EPYC), summing to 1.7 min.", "r²SCAN relaxation in a fixed cell (30 atoms, 9 k-points, cell with vacuum, 4 steps): 21 s on 4 vCPUs (AMD EPYC 9R45).", "Together these used 3.4 vCPU-hours.", "These runs were for 3 cuts of its faces together."]}}